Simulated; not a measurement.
{"material": "amorphous Hf₄₃La₃₈Ta₁₉ oxide", "family": "amorphous high-κ oxides", "design": {"base": "Hf", "second": "Ta", "second_percent": 19, "third": "La", "third_percent": 38, "fourth": null, "fourth_percent": 0, "nitrogen": 0}, "nominal_atomic_percent": {"Hf": 14.8, "La": 13.08, "O": 65.58, "Ta": 6.54}, "method": "One cell of this glass, which learned potentials quenched from the melt and DFT then relaxed. One cell's values scatter about the glass's. Springs kept the hot anions from pairing. So fast a quench leaves more disorder than a real glass has, and the composition may really crystallise or unmix. VASP then calculated the cells in r²SCAN+rVV10 at one k-point, without spin. A cell counts as relaxed if no force is over 0.15 eV/Å. A learned potential proposes how the ions follow a strain or a field, and directions in which it slides are pinned. That can leave one cell's modulus a fifth too high. The moduli are Voigt's averages, an upper bound. Neighbours are counted within 1.32 times the cation's usual distance to its three nearest anions, and their means are over the cations. The mean bond length averages each kind of bond's median. The formation energy is from the elements' crystals and molecules, whose runs had their own cutoff and k-meshes, with no correction. The electrons' responses are plain r²SCAN's. The spectrum is of independent electrons on a finer mesh, with the empty bands raised by HSE06's shift. Tauc's line is fitted where α is 30,000 to 200,000 per cm, and no gap is given where it ends well below the cells' lowest transitions. The index is at 633 nm, from ε∞ in a finite field, with that spectrum's dispersion.", "check_against_measurements": {"summary": "Against measurements on dense films and bulk glasses of oxides and oxynitrides, this method's mean error, and its root-mean-square error in a change, were: density 1% low and 5% (45 cases); Young's modulus 18% low and 21% (29 cases); index 1% high and 3% (34 cases); dielectric constant κ 3% low and 37% (76 cases); Tauc gap 13% low and 23% (31 cases, and 1 with no value). Over amorphous materials of all sorts, they were 1% high and 2% for 50 bond lengths, and 1% high and 13% for 53 coordination numbers. No formation energy or thermal conductivity was compared.", "properties": {"density": {"bar": "met", "least_change_taken_as_resolved": "12%"}, "Young's modulus": {"bar": "missed, with an error in a change of 21% (23% among films), against a bar of 11% and 64% for predicting no change", "least_change_taken_as_resolved": "26%"}, "refractive index": {"bar": "missed, with an error in a change of 4.1% among films, against a bar of 3.5% and 19% for predicting no change", "least_change_taken_as_resolved": "7%"}, "dielectric constant κ": {"bar": "missed, with an error in a change of 37% (45% among films), against a bar of 15% and 90% for predicting no change", "least_change_taken_as_resolved": "57%"}, "Tauc gap": {"bar": "missed, with an error in a change of 23%, against a bar of 9% and 39% for predicting no change", "least_change_taken_as_resolved": "26%"}, "mean bond length": {"bar": "missed, with an error in a change of 2.7% among films, against a bar of 2% and 22% for predicting no change", "least_change_taken_as_resolved": "4%"}, "mean coordination number": {"bar": "missed, with an error in a change of 13% (15% among films), against a bar of 10% and 69% for predicting no change", "least_change_taken_as_resolved": "17%"}}}, "known_limit": "In the comparison with measurements, five of nine films with much La or Zr had a calculated κ of 1.6 to 1.8 times the measured one, though two of LaLuO₃ had a third too little. So a rise in κ that comes from adding either may not be real.", "atoms_in_the_cell": {"Hf": 15, "La": 13, "O": 67, "Ta": 7}, "density_g_per_cm3": 7.873, "youngs_modulus_gpa": 100.108, "mean_coordination": 6.457, "mean_bond_length_angstrom": 2.247, "formation_energy_ev_per_atom": -3.642, "static_dielectric_constant": 19.318, "refractive_index": 2.063, "tauc_gap_ev": 5.16, "bulk_modulus_gpa": 103.328, "shear_modulus_gpa": 37.395, "electronic_dielectric_constant": 4.126, "hse06_gap_between_levels_at_gamma_ev": 4.788, "failures": [], "structure_from_the_learned_potential": {"cubic_cell_side_angstrom": 11.3, "positions_angstrom": {"Hf": [[0.715, 9.321, 0.824], [1.055, 3.364, 5.046], [3.912, 3.402, 3.1], [2.089, 0.303, 3.372], [5.877, 3.869, 8.498], [4.81, 8.604, 8.548], [9.954, 3.484, 8.682], [0.634, 11.118, 6.427], [10.453, 5.732, 10.895], [9.464, 10.71, 8.368], [3.025, 8.987, 5.702], [10.286, 1.38, 3.782], [8.828, 8.559, 10.713], [2.753, 6.508, 10.823], [4.193, 2.789, 0.055]], "La": [[10.25, 9.015, 4.311], [7.993, 1.806, 6.547], [6.525, 0.685, 9.883], [8.049, 6.4, 8.076], [1.024, 6.062, 2.724], [4.296, 9.831, 0.529], [6.118, 6.119, 0.15], [3.081, 5.576, 6.93], [0.352, 7.909, 8.215], [6.771, 1.563, 2.954], [4.388, 1.116, 6.02], [6.764, 9.596, 5.869], [0.689, 2.408, 0.602]], "O": [[7.737, 1.112, 0.692], [0.457, 8.403, 2.524], [6.938, 8.596, 0.111], [0.806, 5.282, 6.003], [6.284, 10.466, 2.146], [9.069, 11.202, 2.987], [8.592, 2.148, 4.404], [0.983, 9.052, 6.055], [10.334, 5.66, 8.884], [9.266, 8.629, 8.728], [2.219, 10.597, 1.682], [4.67, 0.825, 0.113], [0.225, 10.972, 4.069], [4.478, 7.626, 10.34], [7.379, 4.311, 3.031], [2.63, 3.097, 6.296], [4.581, 9.916, 6.715], [0.025, 1.709, 5.695], [9.081, 9.376, 1.346], [10.427, 3.675, 10.626], [8.182, 5.536, 5.019], [10.794, 7.925, 10.981], [0.993, 2.023, 3.275], [10.07, 1.813, 1.777], [10.015, 7.165, 6.492], [5.311, 3.033, 1.726], [5.481, 3.215, 4.594], [7.576, 10.98, 7.727], [2.298, 4.39, 3.854], [1.052, 5.689, 0.382], [7.889, 8.811, 3.916], [6.42, 0.471, 5.139], [10.206, 6.622, 3.891], [7.947, 6.835, 2.08], [0.184, 10.328, 8.276], [3.085, 6.977, 1.939], [10.64, 4.164, 4.101], [8.807, 10.67, 10.384], [5.833, 4.879, 6.557], [2.002, 6.249, 9.019], [5.903, 2.999, 10.278], [2.712, 3.033, 1.474], [11.121, 11.143, 0.428], [4.106, 9.125, 3.959], [5.74, 6.929, 4.798], [2.872, 7.054, 4.828], [9.606, 1.49, 8.46], [9.699, 4.057, 6.681], [2.193, 0.812, 7.604], [2.484, 10.974, 5.272], [9.856, 10.707, 6.253], [2.43, 2.208, 10.204], [5.893, 1.966, 7.675], [4.821, 5.3, 3.287], [6.134, 5.745, 9.191], [5.552, 7.866, 2.059], [3.775, 3.785, 8.45], [2.166, 8.591, 11.04], [3.745, 1.429, 3.672], [4.996, 10.223, 9.597], [3.216, 7.894, 7.434], [8.501, 6.518, 10.602], [0.658, 3.312, 8.224], [4.021, 4.992, 11.187], [7.941, 3.804, 8.451], [6.518, 8.148, 7.747], [10.036, 5.109, 1.559]], "Ta": [[10.229, 5.491, 5.628], [6.259, 5.038, 4.703], [7.221, 8.892, 2.144], [2.281, 2.528, 8.332], [4.255, 7.266, 3.427], [9.273, 0.137, 1.057], [8.839, 5.492, 2.933]]}}, "structure_relaxed_by_dft": {"cubic_cell_side_angstrom": 11.289, "positions_angstrom": {"Hf": [[0.746, 9.325, 0.827], [1.041, 3.351, 5.05], [3.912, 3.402, 3.117], [2.104, 0.3, 3.371], [5.858, 3.871, 8.496], [4.783, 8.612, 8.525], [9.936, 3.485, 8.673], [0.625, 11.11, 6.418], [10.444, 5.732, 10.887], [9.457, 10.698, 8.361], [3.009, 8.978, 5.679], [10.276, 1.378, 3.775], [8.825, 8.545, 10.701], [2.757, 6.49, 10.815], [4.194, 2.781, 0.072]], "La": [[10.249, 9.011, 4.307], [7.981, 1.822, 6.538], [6.529, 0.692, 9.875], [8.038, 6.389, 8.075], [1.027, 6.052, 2.724], [4.304, 9.809, 0.517], [6.124, 6.112, 0.164], [3.073, 5.56, 6.9], [0.36, 7.886, 8.2], [6.745, 1.529, 2.947], [4.387, 1.109, 6.023], [6.774, 9.594, 5.878], [0.688, 2.49, 0.615]], "O": [[7.744, 1.113, 0.694], [0.466, 8.386, 2.517], [6.932, 8.59, 0.109], [0.805, 5.283, 6.011], [6.267, 10.446, 2.171], [9.07, 11.189, 2.985], [8.572, 2.148, 4.379], [0.972, 9.047, 6.035], [10.328, 5.658, 8.873], [9.242, 8.617, 8.715], [2.24, 10.57, 1.683], [4.674, 0.82, 0.141], [0.24, 10.967, 4.059], [4.472, 7.617, 10.314], [7.349, 4.34, 3.018], [2.626, 3.059, 6.29], [4.567, 9.897, 6.701], [0.005, 1.697, 5.695], [9.061, 9.375, 1.349], [10.392, 3.677, 10.614], [8.177, 5.522, 5.015], [10.787, 7.918, 10.974], [1.01, 2.023, 3.296], [10.087, 1.808, 1.775], [10.001, 7.17, 6.488], [5.311, 3.043, 1.737], [5.472, 3.223, 4.605], [7.57, 10.981, 7.726], [2.297, 4.388, 3.88], [1.058, 5.641, 0.376], [7.89, 8.8, 3.931], [6.418, 0.466, 5.136], [10.2, 6.611, 3.894], [7.978, 6.85, 2.066], [0.179, 10.316, 8.261], [3.086, 6.959, 1.903], [10.629, 4.149, 4.103], [8.83, 10.661, 10.381], [5.832, 4.902, 6.566], [2.0, 6.23, 9.008], [5.893, 2.991, 10.271], [2.71, 3.048, 1.494], [11.129, 11.13, 0.416], [4.066, 9.133, 3.926], [5.727, 6.948, 4.785], [2.847, 7.047, 4.801], [9.599, 1.489, 8.446], [9.677, 4.048, 6.672], [2.176, 0.793, 7.621], [2.478, 10.979, 5.274], [9.831, 10.688, 6.234], [2.424, 2.229, 10.205], [5.879, 1.966, 7.672], [4.801, 5.3, 3.292], [6.124, 5.735, 9.199], [5.561, 7.847, 2.065], [3.765, 3.788, 8.43], [2.162, 8.568, 11.009], [3.764, 1.418, 3.666], [4.99, 10.231, 9.575], [3.181, 7.883, 7.417], [8.498, 6.499, 10.6], [0.644, 3.313, 8.195], [4.022, 4.975, 11.176], [7.924, 3.799, 8.43], [6.491, 8.129, 7.738], [10.048, 5.082, 1.556]], "Ta": [[10.221, 5.493, 5.63], [6.253, 5.053, 4.7], [7.229, 8.878, 2.15], [2.27, 2.522, 8.323], [4.241, 7.263, 3.407], [9.285, 0.132, 1.049], [8.843, 5.48, 2.926]]}}, "run_times": ["melt and quench on the learned potential PET-MAD-S 1.6 (with VASP's single points, to correct its pressure), 6 runs (101 to 102 atoms): 8,276 to 13,265 s each on 4 vCPUs (AMD EPYC).", "r²SCAN+rVV10 relaxation in VASP, 6 runs (101 to 102 atoms): 315 to 1,825 s each on 16 vCPUs (AMD EPYC, Intel Xeon).", "r²SCAN response to a field in VASP, 4 runs (101 to 102 atoms): 1,364 to 3,046 s each on 16 vCPUs (AMD EPYC, Intel Xeon).", "r²SCAN+rVV10 force constants in VASP, 4 runs (101 to 102 atoms): 785 to 1,381 s each on 16 vCPUs (AMD EPYC, Intel Xeon).", "r²SCAN+rVV10 elastic constants in VASP, 6 runs (101 to 102 atoms): 1,279 to 4,128 s each on 16 vCPUs (AMD EPYC, Intel Xeon).", "HSE06 levels in VASP, 4 runs (101 to 102 atoms): 295 to 554 s each on 16 vCPUs (AMD EPYC, Intel Xeon).", "r²SCAN optical spectrum in VASP, 4 runs (101 to 102 atoms): 1,078 to 1,317 s each on 16 vCPUs (Intel Xeon).", "r²SCAN response to a field in VASP (again, by damped steps, as the Born charges had missed their sum rule) (101 atoms): 3,427 s on 16 vCPUs (AMD EPYC)."]}